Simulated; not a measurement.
{"material": "amorphous C₆₁B₂₄N₁₅ at 3.048 g/cm³", "nominal_atomic_percent": {"B": 24.0, "C": 61.0, "N": 15.0}, "how_its_cells_were_made": "Learned potentials (NEPs) cooled 6 melts of about 101 atoms (starting temperature 4800 to 5400 K) at 10 to 180 K/ps, at the stated density. Of several coolings of each, the amorphous one of lowest energy was annealed by the learned potential PET-MAD. The amorphous ones were 4 from NEP89. VASP, in r²SCAN+rVV10 without spin, then relaxed each glass's atoms at 0 K. Springs hindered gas molecules from forming while it was hot. The density is an input. So fast a quench leaves far more dangling bonds than a real film has, and the composition may really crystallise or unmix.", "cell": "Number 3 of 4. One cell's values scatter about the glass's.", "atoms_in_the_cell": {"B": 25, "C": 62, "N": 15}, "structure": {"method": "A learned potential's quench, last relaxed in r²SCAN+rVV10 by our DFT code.", "cubic_cell_side_angstrom": 8.739, "positions_angstrom": {"B": [[0.04, 6.36, 1.93], [3.31, 3.75, 3.09], [6.93, 4.83, 0.92], [4.63, 0.81, 5.86], [1.2, 4.02, 2.07], [4.82, 7.96, 6.53], [2.34, 0.69, 1.09], [4.53, 2.68, 0.49], [0.99, 7.69, 5.79], [4.41, 6.28, 6.64], [3.14, 7.33, 4.23], [5.46, 8.27, 3.49], [5.51, 4.64, 8.11], [6.35, 2.67, 6.74], [3.23, 8.2, 1.81], [7.68, 0.77, 5.03], [0.32, 6.16, 4.64], [1.5, 2.85, 0.86], [1.57, 1.93, 3.11], [5.6, 0.8, 7.9], [0.98, 8.38, 3.32], [2.3, 0.52, 5.18], [2.33, 6.07, 2.25], [4.94, 0.73, 1.55], [2.88, 5.64, 4.55]], "C": [[7.41, 1.77, 3.92], [8.47, 3.52, 5.16], [1.14, 3.98, 4.67], [4.44, 6.41, 0.5], [6.95, 6.9, 5.52], [7.6, 8.01, 4.66], [8.48, 0.33, 7.38], [6.34, 3.66, 5.55], [7.04, 5.45, 3.65], [3.96, 5.09, 5.64], [2.54, 1.49, 7.52], [7.1, 7.92, 3.26], [0.09, 7.24, 0.68], [7.62, 5.71, 4.91], [3.19, 4.06, 6.37], [3.13, 3.97, 7.84], [2.48, 7.76, 8.08], [3.21, 7.3, 0.53], [8.09, 0.06, 2.42], [2.31, 0.45, 8.33], [1.04, 3.33, 7.02], [4.05, 3.08, 4.41], [1.95, 3.54, 5.81], [7.03, 4.37, 8.21], [7.1, 3.72, 1.88], [7.23, 3.13, 4.34], [2.47, 7.71, 5.62], [7.52, 2.44, 1.56], [0.1, 7.62, 7.08], [8.43, 1.23, 6.26], [8.1, 0.76, 8.64], [3.13, 1.42, 6.15], [4.62, 1.86, 3.84], [7.68, 1.46, 2.62], [5.19, 6.67, 1.74], [7.39, 6.51, 2.7], [3.25, 7.44, 6.81], [5.66, 4.93, 3.67], [7.65, 2.08, 0.18], [5.06, 4.24, 4.88], [7.54, 4.57, 5.79], [8.04, 8.46, 0.95], [7.25, 7.24, 0.5], [6.88, 4.06, 3.23], [4.61, 1.87, 2.48], [7.83, 5.14, 7.13], [4.74, 5.88, 3.03], [0.97, 7.06, 8.19], [3.95, 2.91, 1.89], [3.21, 2.78, 5.63], [2.04, 2.81, 8.07], [0.06, 2.53, 6.25], [7.53, 6.71, 6.95], [6.49, 7.08, 7.98], [1.3, 5.61, 7.99], [0.5, 4.73, 7.4], [3.14, 5.83, 0.7], [3.38, 5.3, 3.07], [5.41, 7.01, 5.46], [5.24, 6.1, 8.01], [6.62, 6.33, 1.47], [2.55, 5.16, 8.42]], "N": [[1.57, 1.69, 1.68], [4.84, 8.13, 2.1], [5.8, 8.21, 7.59], [5.59, 1.54, 6.69], [1.61, 0.86, 3.98], [0.3, 7.63, 4.51], [7.18, 2.95, 7.97], [1.41, 5.37, 4.66], [1.02, 5.4, 2.12], [4.99, 0.75, 4.4], [4.49, 3.69, 8.24], [1.6, 3.38, 3.36], [4.73, 7.11, 4.16], [2.32, 7.53, 2.89], [5.14, 1.37, 0.33]]}}, "density": {"method": "It's an input.", "g_per_cm3": 3.05}, "pressure": {"method": "The static pressure at that density, in r²SCAN+rVV10 by our DFT code.", "known_error": "It was within 1.5 GPa of VASP's in 19 films. It depends on the quench, and isn't a prediction of a deposited film's stress.", "caution": "Some of these results are doubtful; see the notes after them.", "gpa": 21.8, "notes_on_the_results": {"caution": ["At this density the quenched network is strongly compressed, so the values below aren't those of a film that is free of stress."]}}, "thermal_conductivity": {"method": "Calculated by the harmonic theory of Allen and Feldman, in r²SCAN+rVV10 without spin, by our plane-wave PAW DFT code. That relaxed the cell's atoms again at its volume, to 0.003 eV/Å, and found its force constants by perturbation theory, at 500 eV and the k-point (¼, ¼, ¼). They were interpolated to 4×4×4 wavevectors. The long-ranged forces of the Born charges are left out in this cell, where the filled and empty levels at that k-point, which may be a defect's, lie within 0.5 eV, and the levels there are smeared by 0.05 eV. A mode's diffusivity sums its couplings to the others by the heat flux, and we gave that sum's delta function a Gaussian's standard deviation of 2.8 meV, which is four spacings of the lower half of the modes. The modes have Bose–Einstein statistics, and the structure is frozen at every temperature. Anharmonicity, the long free paths of sound waves, any electrons' heat and a film's interfaces are left out.", "known_error": "It failed its check, and can read far too low. For 17 films of silicon nitride, silicon and carbon at room temperature, it gave a median 0.7 of the measured value, and 0.4 to 1.0 for eight in ten. It told them apart no better than one constant does. Hydrogenated silicon came out at a third of the measured value, and a bulk diamond-like carbon at under a tenth. Three carbon films read 0.8 to 1.5 at room temperature, and 0.4 to 0.9 at 100 K.", "cautions": ["Some of these results are doubtful; see the notes after them."], "at_300_k_w_per_m_k": 2.16, "along_x_y_and_z_at_300_k_w_per_m_k": [1.61, 2.37, 2.51], "by_temperature_w_per_m_k": {"100 K": 0.453, "150 K": 0.892, "200 K": 1.36, "250 K": 1.79, "300 K": 2.16, "400 K": 2.73, "500 K": 3.12, "600 K": 3.38}, "notes_on_the_results": {"cautions": ["In this cell, halving or doubling the Gaussian changes the value at 300 K by 11%.", "In this cell, halving or doubling the Gaussian changes the value at 100 K by 36%."]}}, "notes_on_the_results": {"remarks": ["2 of the 6 melts ended with crystallites or stacked layers, and are left out."]}, "run_times": ["r²SCAN+rVV10 relaxation, perturbation theory and Allen–Feldman sums in our DFT code (102 atoms): 277 s on 16 vCPUs (AMD EPYC)."]}